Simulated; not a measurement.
{"formula": "CsNaMg2As2", "space_group": "P4mm", "property": "spin–orbit splittings at the band edges", "method": {"name": "r²SCAN with spin–orbit coupling", "program": "dft", "known_error": "In our tests on 11 semiconductors with no atom heavier than tellurium, r²SCAN's split-off energies were typically 5% under the measured ones (in Carrier and Wei, arXiv:cond-mat/0403409), while its gaps are usually too narrow, and its spin splittings have had only one test against measurement (Sakano et al., arXiv:1205.3005)."}, "notes": ["The bands, and so the gap, were made self-consistent with spin–orbit coupling, with no atom moved.", "The remaining notes are on the crystal's structure and ground state.", "The gap in r²SCAN+rVV10 is typically 20 to 30% too narrow, by our tests."], "values": {"r²SCAN_gap_without_the_coupling_eV": 1.26, "r²SCAN_gap_with_the_coupling_eV": 1.17, "valence_top_at": "Z", "conduction_bottom_at": "Γ", "valence_spin_splitting_meV": 0, "valence_spin_splitting_coefficient_α_eV_Å": "under 0.05", "conduction_spin_splitting_meV": 0, "conduction_spin_splitting_coefficient_α_eV_Å": "under 0.05"}, "structure": {"cell": {"a": 4.464, "c": 8.596}, "sites": [["Cs", "1a", 0, 0, 0], ["Na", "1b", 0.5, 0.5, 0.3458], ["Mg", "2c", 0.5, 0, 0.6191], ["As", "1a", 0, 0, 0.4342], ["As", "1b", 0.5, 0.5, 0.7856]], "relaxed_in": "r²SCAN+rVV10", "starting_structure": "a calculated one from the Open Quantum Materials Database"}, "ground_state": {"method": "r²SCAN+rVV10", "program": "dft", "energy_above_hull_meV_per_atom": 42, "magnetic_order": "none"}, "notes_on_the_results": {"notes": ["Without the coupling, neither edge is a threefold level that lies clear of the other bands, so no split-off energy is given.", "Spins at the valence edge: the band's two branches lie within 1 meV of each other. Near Z they have no splitting that is linear in k, or one with a coefficient under 0.05 eV Å.", "Spins at the conduction edge: the band's two branches lie within 1 meV of each other. Near Γ they have no splitting that is linear in k, or one with a coefficient under 0.05 eV Å. The fit gives about 0.014, which is too small to be resolved here."]}, "run_times": {"this_property": ["r²SCAN single point, 2 runs (6 atoms): 7 s (75 k-points) and 11 s (216 k-points) on 4 vCPUs (Intel Xeon).", "r²SCAN single point with band energies, 2 runs (6 atoms, 75 k-points): 9 s (bands at 12 k-points) and 16 s (bands at 59 k-points) on 4 vCPUs (Intel Xeon).", "r²SCAN+SOC single point with band energies (6 atoms, 75 k-points, with a search for the band edges over many further k-points): 10 s on 16 vCPUs (AMD EPYC).", "Together these used 5.5 vCPU-minutes."]}}